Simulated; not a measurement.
{"formula": "Na3SbO4", "space_group": "P2/c", "property": "electronic permittivity and Born charges", "method": {"name": "HSE06 perturbation theory, with the ions held, on the structure from r²SCAN", "program": "dft", "known_error": "In our tests of HSE06 on 19 crystals without moments, the electronic permittivity was typically 2% from the measured one, and at worst 35% too low."}, "notes": ["Those differ slightly, which adds to the error of any difference between the runs, and can by itself fail a check.", "The indices and the reflectance, at normal incidence, hold well below the gap and above the vibrations, and the polarisability is by Clausius and Mossotti's relation. A single permittivity is a mean over directions, and the single index and the reflectance follow from the mean electronic permittivity. The principal indices are listed lowest first, and the birefringence is their spread.", "Tensors have x along a and y in the plane of a and b, and a Born tensor is that of the atom at its site's listed position, with a row for each direction of the field. An element's sites are numbered in the structure's order.", "The structure's stability wasn't tested in HSE06.", "The values leave out spin–orbit coupling.", "The remaining notes are on the crystal's structure and ground state.", "The gap in r²SCAN is typically 20 to 30% too narrow, by our tests."], "caution": "Some of these results are doubtful; see the notes after them.", "values": {"electronic_permittivity": 2.91, "refractive_index": 1.71, "principal_refractive_indices": [1.647, 1.704, 1.769], "birefringence": 0.122, "reflectance_below_the_gap": 0.068, "electronic_polarisability_Å3_per_formula_unit": 9.02, "electronic_permittivity_tensor": [[2.73, 0, -0.08], [0, 2.9, 0], [-0.08, 0, 3.11]], "born_charges_e": [{"site": "Na1", "mean": 1.17, "tensor": [[1.23, 0, 0.13], [0, 1.26, 0], [0.18, 0, 1.02]]}, {"site": "Na2", "mean": 1.04, "tensor": [[1.32, 0, 0.09], [0, 0.77, 0], [0.06, 0, 1.04]]}, {"site": "Na3", "mean": 0.99, "tensor": [[0.76, 0, -0.12], [0, 1.23, 0], [-0.15, 0, 0.98]]}, {"site": "Sb", "mean": 4.05, "tensor": [[3.28, 0, -0.48], [0, 3.93, 0], [-0.51, 0, 4.93]]}, {"site": "O1", "mean": -1.75, "tensor": [[-1.58, -0.31, -0.21], [-0.28, -1.94, -0.33], [-0.14, -0.23, -1.73]]}, {"site": "O2", "mean": -1.87, "tensor": [[-1.71, 0.03, 0.4], [0.02, -1.65, -0.46], [0.35, -0.54, -2.25]]}]}, "structure": {"cell": {"a": 5.772, "b": 6.566, "c": 5.427, "beta": 109.46}, "sites": [["Na", "2e", 0, 0.1018, 0.25], ["Na", "2e", 0, 0.6249, 0.25], ["Na", "2f", 0.5, 0.8851, 0.25], ["Sb", "2f", 0.5, 0.3684, 0.25], ["O", "4g", 0.2723, 0.1667, 0.0409], ["O", "4g", 0.3036, 0.4032, 0.5009]], "relaxed_in": "r²SCAN", "starting_structure": "a measured one from the Crystallography Open Database"}, "ground_state": {"method": "r²SCAN", "program": "dft", "energy_above_hull_meV_per_atom": 0, "magnetic_order": "none"}, "notes_on_the_results": {"notes": ["The field's k-mesh was a little too coarse. So HSE06's response is corrected by two thirds of the change that r²SCAN shows from that mesh to a converged one, since HSE06's electronic permittivity changed by about that share in our tests. Uncorrected, the mean electronic permittivity is 2.89."]}, "run_times": {"this_property": ["HSE06 single point (16 atoms, 16 k-points): 19 s on 16 vCPUs (Intel Xeon).", "HSE06 DFPT permittivity and Born charges with their ground state (16 atoms, 16 k-points): 5.7 min on 16 vCPUs (Intel Xeon).", "r²SCAN DFPT permittivity and Born charges with their ground state (16 atoms, 16 k-points): 35 s on 16 vCPUs (Intel Xeon).", "r²SCAN DFPT permittivity and Born charges with their ground state (16 atoms, 48 k-points, further k-points of its own for the field's response): 18 s on 16 vCPUs (AMD EPYC).", "Together these used 1.8 vCPU-hours."]}}